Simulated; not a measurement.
{"formula": "Cd2AlTaO6", "space_group": "P2_1/c", "property": "electric field gradients and quadrupole couplings", "method": {"name": "r²SCAN", "program": "dft", "known_error": "In our tests on 74 crystals, 83 quadrupole couplings of various elements lay typically 10% from the measured ones, and within 25% four times in five, though small ones can be far off."}, "notes": ["The gradients are for atoms at rest. Vzz is the tensor's principal value of largest size. A coupling is the size of eQVzz/h, for the isotope's tabulated quadrupole moment Q (Stone, IAEA, INDC(NDS)-0833, 2021). A site's number counts its element's sites in the structure's order.", "Spin–orbit coupling is left out, which can move the gradients at and beside Ta. In our tests it moved some heavy elements' by next to nothing, and Bi's in Bi₂Se₃ by over half.", "The remaining notes are on the crystal's structure and ground state.", "In a wide-gap oxide of Ti, V, Nb, Ta, Mo or W, the gap in r²SCAN is typically 0 to 15% below the measured edge of absorption, by our tests."], "caution": "Some of these results are doubtful; see the notes after them.", "structure": {"cell": {"a": 5.298, "b": 5.407, "c": 9.255, "beta": 124.83}, "sites": [["Cd", "4e", 0.2416, 0.0361, 0.7503], ["Al", "2a", 0, 0, 0], ["Ta", "2d", 0.5, 0, 0.5], ["O", "4e", 0.1537, 0.2113, 0.4543], ["O", "4e", 0.2435, 0.7021, 0.4532], ["O", "4e", 0.3338, 0.026, 0.2451]], "relaxed_in": "r²SCAN", "starting_structure": "a calculated one from the Alexandria database"}, "values": {"sites": {"Cd": {"Vzz_1e21_V_per_m2": -5.93, "asymmetry": 0.35}, "Al": {"Vzz_1e21_V_per_m2": 0.22, "asymmetry": 0.31, "Vzz_axis": "at 70° to its shortest bond (to O)", "isotope": "27Al", "quadrupole_coupling_size_MHz": 0.795, "highest_NQR_line_MHz": 0.234}, "Ta": {"Vzz_1e21_V_per_m2": 4.22, "asymmetry": 0.18, "isotope": "181Ta", "quadrupole_coupling_size_MHz": 324, "highest_NQR_line_MHz": 69.1}, "O1": {"Vzz_1e21_V_per_m2": 1.39, "asymmetry": 0.67, "isotope": "17O", "quadrupole_coupling_size_MHz": 0.863, "highest_NQR_line_MHz": 0.241}, "O2": {"Vzz_1e21_V_per_m2": -1.24, "asymmetry": 0.96, "isotope": "17O", "quadrupole_coupling_size_MHz": 0.77, "highest_NQR_line_MHz": 0.205}, "O3": {"Vzz_1e21_V_per_m2": -1.93, "asymmetry": 0.4, "isotope": "17O", "quadrupole_coupling_size_MHz": 1.19, "highest_NQR_line_MHz": 0.347}}}, "ground_state": {"method": "r²SCAN", "program": "dft", "energy_above_hull_meV_per_atom": 8, "magnetic_order": "none"}, "notes_on_the_results": {"notes": ["By Löwdin's projections, Al's p orbital along the axis of Vzz holds 0.47 electrons, and the two across it 0.48 each on average. These counts move charge from anions to cations, so they compare only between sites with like neighbours, and to about 0.03 electron. In our tests an imbalance of under 0.2 electron followed the gradient poorly.", "Where the asymmetry is near 1, Vzz's sign and axis say little."]}, "run_times": {"this_property": ["r²SCAN single point with electric field gradients (20 atoms, 200 k-points): 10 s on 16 vCPUs (Intel Xeon).", "r²SCAN single point (20 atoms, 200 k-points): 15 s on 16 vCPUs (Intel Xeon).", "Together these used 6.7 vCPU-minutes."]}}